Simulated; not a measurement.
{"formula": "Fe5Co4Ge", "space_group": "C2/m", "property": "orbital make-up of the electronic states", "method": {"name": "r²SCAN, with Löwdin's projections of the states", "program": "our DFT code", "known_error": "In our tests on 61 crystals, our DFT code and VASP agreed within 0.05 eV on a centre and 1 point on a share nine times in ten, but another choice of orbitals often changes a share by 10 to 60% of itself, and typically moves a centre by 0.1 eV, or by 0.3 for an early metal's d and 0.7 for a metal's p."}, "notes": ["Our DFT code projects the states on free atoms' orbitals, made orthogonal by Löwdin's method, and our own script averages over energy, so counts and shares are approximate.", "A shell's centre is the mean energy of the middle 80% of its filled states, over all its element's atoms, and its marks are the means around their 10% and 90% points. Its count includes its share of the bonds, so a formally empty shell has one too.", "Energies are from the Fermi level, and states are counted down to −12 eV, or −17 for Ge 4s and Ge 4p. A shell may have gaps between its marks, so its centre is a mean and needn't be a level. Weight in a distant band can pull a mark far out, and the centre too.", "Densities of states are of both spins, and are converged to about 5%, except beside narrow peaks and in dips. Those at the Fermi level are averaged over about 0.1 eV, so beside a steep edge they take in its tail.", "The rest of the states lies in shells that aren't named, such as most elements' outer s, or in no orbital, as between the atoms. Most metals' empty p shells aren't projected on, so their neighbours' counts and shares take in part of that weight.", "The remaining notes are on the crystal's structure and ground state.", "r²SCAN puts the magnetic metals Cr, Fe and Co too low in energy beside many of their compounds, so one that has been made can seem unstable, most of all where that element is among its competing phases.", "r²SCAN can give a metal moments that are too large, or that the real one lacks, and can choose the wrong order."], "structure": {"cell": {"a": 12.084, "b": 4.011, "c": 4.954, "beta": 105.95}, "sites": [["Fe", "2a", 0, 0, 0], ["Fe", "4i", 0.1989, 0, 0.301], ["Fe", "4i", 0.3996, 0, 0.1043], ["Co", "4i", 0.2033, 0, 0.8045], ["Co", "4i", 0.3976, 0, 0.6031], ["Ge", "2c", 0, 0, 0.5]], "relaxed_in": "r²SCAN", "starting_structure": "a calculated one from the Alexandria database"}, "values": {"filled_shells": {"Fe 3d": {"electrons_per_atom": 6.7, "centre_eV": -3.11, "lower_mark_eV": -5.2, "upper_mark_eV": -1.3}, "Co 3d": {"electrons_per_atom": 7.8, "centre_eV": -2.67, "lower_mark_eV": -4.8, "upper_mark_eV": -1.2}, "Ge 4s": {"electrons_per_atom": 1.5, "centre_eV": -10.08, "lower_mark_eV": -11.5, "upper_mark_eV": -4.0}, "Ge 4p": {"electrons_per_atom": 3.4, "centre_eV": -4.78, "lower_mark_eV": -7.2, "upper_mark_eV": -1.4}}, "states_at_the_fermi_level_per_eV_per_atom": 0.3, "mean_states_per_eV_per_atom_in_ranges_from_the_fermi_level": {"−1.5 to 0 eV": 0.71, "−0.3 to 0 eV": 0.3, "0 to 0.3 eV": 0.28, "0 to 1.5 eV": 0.8}, "shares_at_the_fermi_level_percent": {"Fe 3d": 37, "Co 3d": 31, "Ge 4p": 8, "Ge 4s": 1, "the rest": 22}, "states_at_the_fermi_level_per_eV_per_atom_of_its_element": {"Fe 3d": 0.22, "Co 3d": 0.23, "Ge 4s": 0.038, "Ge 4p": 0.25}}, "ground_state": {"method": "r²SCAN", "program": "our DFT code", "energy_above_hull_meV_per_atom": 13, "magnetic_order": "ferromagnetic"}, "notes_on_the_results": {"notes": ["Within 1.5 eV of the Fermi level the density of states, per eV and atom and averaged over about 0.1 eV, is highest (1.61) at the lower end of that range. Within 1.5 eV of the Fermi level it is lowest (0.27) at +0.20 eV."]}, "run_times": {"this_property": ["Our DFT code, r²SCAN single point with density of states (10 atoms, 648 k-points, 4,046-point k-mesh for the density of states, spin-polarised): 2.9 min on 16 vCPUs (AMD EPYC)."]}}